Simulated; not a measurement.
{"formula": "La3BiO4Br4", "space_group": "Pmm2", "property": "band gap under pressure", "method": {"name": "r²SCAN+rVV10, from cells of slightly less and more volume with the shape and atoms relaxed, at 0 K", "program": "dft", "known_error": "In our tests of r²SCAN on nine mostly stiff crystals without moments, the gap's dE/d ln V was on average 1.0 eV from the measured one and its dE/dP 7 meV per GPa, though a soft crystal's error per GPa can be many times that."}, "notes": ["The slopes leave out spin–orbit coupling, which can change them.", "The remaining notes are on the crystal's structure and ground state.", "Without spin–orbit coupling, a wide gap in r²SCAN+rVV10 of an oxide of Bi is typically within about 10% of the measured edge of absorption.", "With spin–orbit coupling a gap in r²SCAN+rVV10 is usually too narrow, so it needn't be nearer the real one than the gap without."], "caution": "Some of these results are doubtful; see the notes after them.", "structure": {"cell": {"a": 4.09, "b": 8.16, "c": 7.609}, "sites": [["La", "1a", 0, 0, 0], ["La", "2h", 0.5, 0.2495, 0.3295], ["Bi", "1b", 0, 0.5, 0.0209], ["O", "1c", 0.5, 0, 0.1664], ["O", "1d", 0.5, 0.5, 0.1624], ["O", "2g", 0, 0.2585, 0.1654], ["Br", "1a", 0, 0, 0.5183], ["Br", "1b", 0, 0.5, 0.5207], ["Br", "2h", 0.5, 0.2431, 0.803]], "relaxed_in": "r²SCAN+rVV10", "starting_structure": "a calculated one, made by putting other elements into a structure from the Materials Project or the Crystallography Open Database and relaxing it with the learned potential PET-OMat"}, "values": {"gap_slope_with_pressure_meV_per_GPa": 9.7, "gap_slope_with_log_volume_eV": -0.4, "least_direct_gap_slope_with_log_volume_eV": -0.22, "hydrostatic_bulk_modulus_GPa": 41.0}, "ground_state": {"method": "r²SCAN+rVV10", "program": "dft", "energy_above_hull_meV_per_atom": 7, "band_gap_eV": 3.9, "band_gap_with_spin_orbit_eV": 3.2, "magnetic_order": "none"}, "notes_on_the_results": {"notes": ["With 2% less and more volume (steps of 0.02 in ln V), and the shape and atoms relaxed, the pressure changes by +0.96 and −0.68 GPa, which is a bulk modulus of 41.0 GPa. Each 1% of volume changes a by 0.02%, b by 0.03% and c by 0.95%.", "The r²SCAN+rVV10 gap changes by +9 meV when squeezed and by −7 meV when stretched, so dE/d ln V is −0.40 eV and dE/dP is 9.7 meV per GPa.", "The least direct gap changes by +4 meV when squeezed and by −5 meV when stretched, so its dE/d ln V is −0.22 eV and its dE/dP is 5.3 meV per GPa.", "A slope of under 1 eV in the volume is within the method's error, so even its sign is unsure.", "The remaining notes are on the crystal's structure and ground state.", "The crystal's strongest bonds, judged by their lengths, formed layers before its relaxation, and now form a three-dimensional network."]}, "run_times": {"this_property": ["r²SCAN+rVV10 relaxation in a fixed cell, 8 runs (12 atoms, 160 k-points): from 14 s (3 steps) to 41 s (4 steps) on 16 vCPUs, summing to 3.4 min.", "r²SCAN+rVV10 single point with band energies (12 atoms, 32 k-points, bands at 40 k-points): 27 s on 4 vCPUs (Intel Xeon).", "r²SCAN+rVV10 single point with band energies, 2 runs (12 atoms, 32 k-points, bands at 50 k-points): 8 to 19 s each on 16 vCPUs (Intel Xeon).", "Together these used 64 vCPU-minutes."]}}